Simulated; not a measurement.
{"formula": "KLiZn2Br6", "space_group": "C2/c", "property": "band gap", "method": {"name": "HSE06, without phonons or spin–orbit coupling, but for the values that name the coupling", "program": "dft"}, "notes": ["The change that spin–orbit coupling makes to the gap is from HSE06 made self-consistent with it."], "structure": {"cell": {"a": 13.875, "b": 12.524, "c": 7.551, "beta": 111.17}, "sites": [["K", "4e", 0, 0.147, 0.25], ["Li", "4e", 0, 0.7992, 0.25], ["Zn", "8f", 0.1933, 0.4301, 0.2031], ["Br", "8f", 0.1214, 0.0639, 0.6707], ["Br", "8f", 0.1324, 0.2635, 0.0519], ["Br", "8f", 0.1306, 0.4262, 0.4723]], "relaxed_in": "r²SCAN+rVV10", "starting_structure": "a calculated one from the Alexandria database"}, "values": {"band_gap_eV": 4.67, "gap_type": "direct", "valence_top_at": "Γ", "conduction_bottom_at": "Γ", "least_direct_gap_eV": 4.67, "band_gap_with_spin_orbit_eV": 4.55, "least_direct_gap_with_spin_orbit_eV": 4.55}, "ground_state": {"method": "r²SCAN+rVV10", "program": "dft", "energy_above_hull_meV_per_atom": 52, "band_gap_eV": 3.92, "magnetic_order": "none"}, "notes_on_the_results": {"on_the_method": {"known_error": "In our tests on ten ionic halides to which it gave 4 to 6 eV, HSE06 was 1.1 to 2.6 eV narrower than the measured band gap."}}, "run_times": {"this_property": ["HSE06 single point with band energies, 2 runs (20 atoms): 16 s (9 k-points, bands at 5 k-points) and 21 s (12 k-points, bands at 4 k-points) on 16 vCPUs (Intel Xeon).", "r²SCAN+SOC single point with band energies (20 atoms, 12 k-points, with a search for the band edges over many further k-points): 21 s on 16 vCPUs (Intel Xeon).", "HSE06+SOC single point (20 atoms, 9 k-points): 62 s on 16 vCPUs (Intel Xeon).", "r²SCAN single point (20 atoms, 18 k-points): 5 s on 4 vCPUs (AMD EPYC).", "r²SCAN single point (20 atoms, 75 k-points): 6 s on 16 vCPUs (AMD EPYC).", "r²SCAN single point with band energies, 2 runs (20 atoms, 18 k-points): 4 s (bands at 18 k-points) and 8 s (bands at 50 k-points) on 16 vCPUs (AMD EPYC).", "Together these used 37 vCPU-minutes."]}}